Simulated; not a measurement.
{"formula": "Ni2PdSn", "space_group": "Fm-3m", "property": "relaxed structure and formation energy", "method": {"name": "r²SCAN", "program": "dft", "known_error": "On alloys and other crystals with few anions or none in our tests, it missed measured formation enthalpies by 0.05 eV per atom and volumes by 1.5% on average. Its competing phases and elements may have used any of our builds. Put on one zero, their energies agreed within 0.13 meV per atom in nine of ten, but about one magnetic run in fifty ended in another state."}, "notes": ["A learned potential took the relaxation's first steps, and DFT finished it. No distortion of lower symmetry was looked for, except any that an order of spins or orbitals brings, so the crystal may be unstable against one.", "The values with spin–orbit coupling rest on a further run, with no atom moved. All the others leave it out.", "The hull is built from a list of measured and predicted phases of these elements, in the same method. Most of those were relaxed by a learned potential and then loosely by DFT, which in a few left the potential's cell as it was.", "In our tests the cohesive energies of 22 transition metals missed by 0.4 eV per atom on average, and a compound carries its elements' errors in proportion.", "The states at the Fermi level are averaged over about 0.1 eV.", "Our list of phases has no other structure of this formula, so none was compared.", "r²SCAN puts grey tin, the reference for Sn, about 0.1 eV per atom too far below white tin, the metal (against the real difference in Mehl et al., arXiv:2010.07168). So a metal's formation energy can be about 0.1 eV too high for each Sn atom, as our fit to measured intermetallics also finds, with a wide scatter. That changes its energy above the hull only where elemental Sn is a competing phase."], "structure": {"cell": {"a": 6.036}, "sites": [["Ni", "8c", 0.25, 0.25, 0.25], ["Pd", "4a", 0, 0, 0], ["Sn", "4b", 0.5, 0.5, 0.5]], "relaxed_in": "r²SCAN", "before_relaxation": {"source": "a calculated one from the Alexandria database", "space_group": "Fm-3m", "cell": {"a": 6.108}, "sites": [["Ni", "8c", 0.25, 0.25, 0.25], ["Pd", "4a", 0, 0, 0], ["Sn", "4b", 0.5, 0.5, 0.5]]}}, "values": {"formation_energy_eV_per_atom": -0.178, "energy_above_hull_meV_per_atom": 87, "cohesive_energy_eV_per_atom": 4.34, "band_gap_eV": 0.0, "states_at_fermi_level_per_eV_per_atom": 0.55, "unenhanced_sommerfeld_coefficient_mJ_per_K2_per_mol_of_atoms": 1.31, "density_g_per_cm3": 10.35, "volume_Å3_per_atom": 13.74, "magnetic_order": "none", "formation_energy_with_spin_orbit_eV_per_atom": -0.175, "band_gap_with_spin_orbit_eV": 0.0, "states_at_fermi_level_with_spin_orbit_per_eV_per_atom": 0.56, "dimensions_of_bonding": 3, "is_polar": false, "nearest_neighbours_Å": {"Ni–Pd": 2.61, "Ni–Sn": 2.61}, "neighbours": {"Ni": "4 Sn at 2.61 Å, 4 Pd at 2.61 Å and 6 Ni at 3.02 Å", "Pd": "8 Ni at 2.61 Å and 6 Sn at 3.02 Å", "Sn": "8 Ni at 2.61 Å and 6 Pd at 3.02 Å"}, "lowest_mixture_of_other_formulas": [{"formula": "Pd2Sn", "space_group": "Pnma", "share_of_atoms": 0.375, "formation_energy_eV_per_atom": -0.528, "structure_is_from": "the Materials Project"}, {"formula": "Ni3Sn2", "space_group": "Pnma", "share_of_atoms": 0.312, "formation_energy_eV_per_atom": -0.215, "structure_is_from": "the Materials Project"}, {"formula": "Ni", "share_of_atoms": 0.312}], "energy_above_that_mixture_meV_per_atom": 87}, "notes_on_the_results": {"notes": ["The formation energy is relative to ferromagnetic fcc Ni, fcc Pd (ferromagnetic in r²SCAN, unlike the real metal; the moments lower that metal by about 10 meV per Pd atom) and grey Sn.", "No lower state came from starting with parallel or opposed spins."]}, "run_times": {"relaxation_and_ground_state": ["The learned potential PET-OMat, first guess at the structure, which DFT may not use (4 atoms): 9 s on 4 vCPUs (AMD EPYC).", "r²SCAN single point, 10 runs: from 6 s (4 atoms, 8×8×8 k-mesh, light settings) to 19 s (8 atoms, 256 k-points, spin-polarised, light settings) on 4 vCPUs (Intel Xeon), summing to 95 s.", "r²SCAN relaxation, 2 runs (4 atoms): 9 s (9×9×9 k-mesh, 5 steps) and 19 s (16×16×16 k-mesh, 4 steps) on 4 vCPUs (Intel Xeon).", "r²SCAN single point with band energies (4 atoms, 9×9×9 k-mesh, bands at 132 k-points): 5 s on 4 vCPUs (Intel Xeon).", "r²SCAN single point with density of states (4 atoms, 14×14×14 k-mesh): 16 s on 4 vCPUs (Intel Xeon).", "r²SCAN+SOC single point with density of states (4 atoms, 14×14×14 k-mesh): 11 s on 16 vCPUs (Intel Xeon).", "Together these used 13 vCPU-minutes."]}}